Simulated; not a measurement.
{"material": "amorphous Al₇₄P₁₆Si₁₀ oxide", "family": "silicate glasses and oxynitrides", "design": {"base": "Al", "second": "Si", "second_percent": 10, "third": "P", "third_percent": 16, "fourth": null, "fourth_percent": 0, "nitrogen": 0}, "nominal_atomic_percent": {"Al": 27.31, "O": 63.1, "P": 5.9, "Si": 3.69}, "method": "The learned potential PET-MAD-S 1.6 cooled 6 melts of about 102 atoms (starting temperature 3200 to 3700 K) at 71 to 82 K/ps, with its pressure corrected to DFT's, to 45% of their starting temperature, and then to 300 K in a few ps. r²SCAN+rVV10 then relaxed each glass's atoms and volume at 0 K. Springs kept the hot anions from pairing. So fast a quench leaves more disorder than a real glass has, and the composition may really crystallise or unmix. VASP then calculated the cells in r²SCAN+rVV10 at one k-point, without spin. A cell counts as relaxed if no force is over 0.15 eV/Å. A learned potential proposes how the ions follow a strain or a field, and directions in which it slides are pinned. That can leave one cell's modulus a fifth too high. The moduli are Voigt's averages, an upper bound. Neighbours are counted within 1.32 times the cation's usual distance to its three nearest anions, and their means are over the cations. The mean bond length averages each kind of bond's median. The formation energy is from the elements' crystals and molecules, whose runs had their own cutoff and k-meshes, with no correction. The electrons' responses are plain r²SCAN's. The spectrum is of independent electrons on a finer mesh, with the empty bands raised by HSE06's shift. Tauc's line is fitted where α is 30,000 to 200,000 per cm, and no gap is given where it ends well below the cells' lowest transitions. The index is at 633 nm, from ε∞ in a finite field, with that spectrum's dispersion.", "check_against_measurements": {"summary": "Against measurements on dense films and bulk glasses of oxides and oxynitrides, this method's mean error, and its root-mean-square error in a change, were: density 1% low and 5% (45 cases); Young's modulus 18% low and 21% (29 cases); index 1% high and 3% (34 cases); dielectric constant κ 3% low and 37% (76 cases); Tauc gap 13% low and 23% (31 cases, and 1 with no value). Over amorphous materials of all sorts, they were 1% high and 2% for 50 bond lengths, and 1% high and 13% for 53 coordination numbers. No formation energy or thermal conductivity was compared.", "properties": {"density": {"bar": "met", "least_change_taken_as_resolved": "12%"}, "Young's modulus": {"bar": "missed, with an error in a change of 21% (23% among films), against a bar of 11% and 64% for predicting no change", "least_change_taken_as_resolved": "26%"}, "refractive index": {"bar": "missed, with an error in a change of 4.1% among films, against a bar of 3.5% and 19% for predicting no change", "least_change_taken_as_resolved": "7%"}, "dielectric constant κ": {"bar": "missed, with an error in a change of 37% (45% among films), against a bar of 15% and 90% for predicting no change", "least_change_taken_as_resolved": "57%"}, "Tauc gap": {"bar": "missed, with an error in a change of 23%, against a bar of 9% and 39% for predicting no change", "least_change_taken_as_resolved": "26%"}, "mean bond length": {"bar": "missed, with an error in a change of 2.7% among films, against a bar of 2% and 22% for predicting no change", "least_change_taken_as_resolved": "4%"}, "mean coordination number": {"bar": "missed, with an error in a change of 13% (15% among films), against a bar of 10% and 69% for predicting no change", "least_change_taken_as_resolved": "17%"}}}, "density_g_per_cm3": {"mean": 2.917, "standard_error": 0.027, "cells": 6}, "youngs_modulus_gpa": {"mean": 120.516, "standard_error": 1.934, "cells": 6}, "refractive_index": {"mean": 1.61, "standard_error": 0.009, "cells": 4}, "static_dielectric_constant": {"mean": 6.651, "standard_error": 0.191, "cells": 4}, "tauc_gap_ev": {"mean": 6.246, "standard_error": 0.047, "cells": 4}, "mean_coordination": {"mean": 4.379, "standard_error": 0.007, "cells": 6}, "mean_bond_length_angstrom": {"mean": 1.748, "standard_error": 0.002, "cells": 6}, "formation_energy_ev_per_atom": {"mean": -3.039, "standard_error": 0.004, "cells": 6}, "reuss_lower_bound_on_youngs_modulus_gpa": 107.461, "neighbours": {"Al": {"O": {"number": 4.512, "median_distance_angstrom": 1.805}}, "O": {"Al": {"number": 1.954, "median_distance_angstrom": 1.805}, "P": {"number": 0.371, "median_distance_angstrom": 1.527}, "Si": {"number": 0.237, "median_distance_angstrom": 1.626}}, "P": {"O": {"number": 4.0, "median_distance_angstrom": 1.527}}, "Si": {"O": {"number": 4.0, "median_distance_angstrom": 1.626}}}, "spectrum": {"note": "Near and below the gap it includes the defect states that so fast a quench leaves.", "photon_energy_ev": [5.2, 5.7, 6.2, 6.7, 7.2, 7.7, 8.2, 8.7, 9.2], "epsilon_2": [0.0, 0.001, 0.018, 0.049, 0.151, 0.276, 0.493, 0.683, 0.868]}, "notes_on_the_results": {"remarks": ["HSE06's highest filled and lowest empty levels at Γ, which may be a defect's, lie 5.79, 5.04, 5.82, 5.96 eV apart in the cells. It puts the six levels on each side of the gap 1.16 eV further apart, on average, than r²SCAN does.", "Tauc's line is fitted to the cells' mean r²SCAN spectrum of independent electrons, raised by that much, where α is 30,000 to 200,000 cm⁻¹. α first reaches 10,000 cm⁻¹ at 6.75 eV and 100,000 cm⁻¹ at 8.15 eV.", "The cells' own indices are 1.627, 1.625, 1.598, 1.591, and those cells' mean density is 2.919 g/cm³."]}, "run_times": ["melt and quench on the learned potential PET-MAD-S 1.6 (with VASP's single points, to correct its pressure), 6 runs (100 to 103 atoms): 5,012 to 8,479 s each on 4 vCPUs (AMD EPYC).", "r²SCAN+rVV10 relaxation in VASP, 6 runs (100 to 103 atoms): 224 to 359 s each on 16 vCPUs (AMD EPYC, Intel Xeon).", "r²SCAN response to a field in VASP, 4 runs (100 to 103 atoms): 802 to 1,110 s each on 16 vCPUs (AMD EPYC).", "r²SCAN+rVV10 force constants in VASP, 4 runs (100 to 103 atoms): 434 to 740 s each on 16 vCPUs (AMD EPYC, Intel Xeon).", "r²SCAN+rVV10 elastic constants in VASP, 6 runs (100 to 103 atoms): 522 to 833 s each on 16 vCPUs (AMD EPYC, Intel Xeon).", "HSE06 levels in VASP, 4 runs (100 to 103 atoms): 85 to 148 s each on 16 vCPUs (AMD EPYC, Intel Xeon).", "r²SCAN optical spectrum in VASP, 4 runs (100 to 103 atoms): 532 to 639 s each on 16 vCPUs (AMD EPYC, Intel Xeon)."]}